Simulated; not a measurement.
{"formula": "CsK2InCl6", "space_group": "R3", "property": "band gap", "method": {"name": "HSE06, without phonons or spin–orbit coupling, but for the values that name the coupling", "program": "dft"}, "notes": ["Coordinates of k are in the reciprocal axes of the conventional cell."], "values": {"band_gap_eV": 5.27, "gap_type": "indirect", "valence_top_at": "zone-boundary point k = (0.5, 0, 0.5)", "conduction_bottom_at": "Γ", "least_direct_gap_eV": 5.44, "least_direct_gap_at": "Γ", "band_gap_with_spin_orbit_eV": 5.26}, "structure": {"cell": {"a": 7.666, "c": 19.747}, "sites": [["Cs", "3a", 0, 0, 0], ["K", "3a", 0, 0, 0.2011], ["K", "3a", 0, 0, 0.7208], ["In", "3a", 0, 0, 0.5167], ["Cl", "9b", 0.0656, 0.3827, 0.1129], ["Cl", "9b", 0.0823, 0.6867, 0.2626]], "relaxed_in": "r²SCAN+rVV10", "starting_structure": "a calculated one from the Alexandria database"}, "ground_state": {"method": "r²SCAN+rVV10", "program": "dft", "energy_above_hull_meV_per_atom": 67, "band_gap_eV": 4.43, "magnetic_order": "none"}, "notes_on_the_results": {"notes": ["The gap with spin–orbit coupling is HSE06's, less the 0.01 eV that the coupling takes from the gap in r²SCAN on this structure."], "on_the_method": {"known_error": "In our tests on ten ionic halides to which it gave 4 to 6 eV, HSE06 was 1.1 to 2.6 eV narrower than the measured band gap."}}, "run_times": {"this_property": ["HSE06 single point with band energies (10 atoms, 16 k-points, bands at 2 k-points): 13 s on 16 vCPUs (AMD EPYC).", "r²SCAN single point, 2 runs (10 atoms): 12 s (3×3×3 k-mesh) and 23 s (5×5×5 k-mesh) on 4 vCPUs (Intel Xeon).", "r²SCAN single point with band energies, 2 runs (10 atoms, 3×3×3 k-mesh): 26 s (bands at 29 k-points) and 31 s (bands at 51 k-points) on 4 vCPUs (Intel Xeon).", "r²SCAN+SOC single point with band energies (10 atoms, 3×3×3 k-mesh, with a search for the band edges over many further k-points): 29 s on 16 vCPUs (Intel Xeon).", "Together these used 17 vCPU-minutes.", "Of these, the runs added for a study of the band edges with spin–orbit coupling (methods run: r²SCAN, r²SCAN+SOC) used 14 vCPU-minutes.", "A calculation may also rest on runs that weren't added for it."]}}